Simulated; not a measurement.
{"formula": "SrFeOS", "space_group": "P2_1/m", "property": "dielectric response", "method": {"name": "r²SCAN finite displacements for the vibrations and the Born charges, by forces and Berry phases, and HSE06 perturbation theory for the electronic permittivity, at 0 K, in its magnetic order", "program": "dft", "known_error": "In our tests of this method on magnetic insulators in which HSE06 gave a value, most of them with a U, the electronic permittivity was typically 5% from the measured one (12 crystals, whose mean errors reached 10%), and the static one typically 7% (15, many measured at room temperature, whose mean errors reached 21%)."}, "notes": ["Perturbation theory here doesn't take r²SCAN with spin, so the electronic permittivity is HSE06's, on the same structure.", "The indices and the reflectance, at normal incidence, hold well below the gap and above the vibrations, and the polarisability is by Clausius and Mossotti's relation. A single permittivity is a mean over directions, and the single index and the reflectance follow from the mean electronic permittivity. The principal indices are listed lowest first, and the birefringence is their spread.", "Tensors have x along a and y in the plane of a and b, and a Born tensor is that of the atom at its site's listed position, with a row for each direction of the field.", "The listed frequencies are harmonic, at Γ and transverse, with each degenerate set given once. Stability away from Γ wasn't calculated.", "The remaining notes are on the crystal's structure and ground state.", "r²SCAN can choose the wrong magnetic order, or give one to a crystal that really has none.", "r²SCAN puts the magnetic metals Cr, Fe and Co too low in energy beside many of their compounds, so this crystal's energy above the hull may be too high."], "caution": "Some of these results are doubtful; see the notes after them.", "values": {"static_permittivity": 17.4, "electronic_permittivity": 4.69, "ionic_permittivity": 12.7, "refractive_index": 2.16, "principal_refractive_indices": [2.153, 2.163, 2.179], "birefringence": 0.027, "reflectance_below_the_gap": 0.135, "electronic_polarisability_Å3_per_formula_unit": 9.43, "static_permittivity_tensor": [[14.3, 0, -0.3], [0, 20.5, 0], [-0.3, 0, 17.5]], "electronic_permittivity_tensor": [[4.63, 0, 0], [0, 4.75, 0], [0, 0, 4.68]], "born_charges_e": [{"site": "Sr", "mean": 2.54, "tensor": [[2.33, 0, 0.08], [0, 2.7, 0], [0.1, 0, 2.58]]}, {"site": "Fe", "mean": 2.17, "tensor": [[2.95, 0, -0.01], [0, 2.26, 0], [0.22, 0, 1.28]]}, {"site": "O", "mean": -2.5, "tensor": [[-3.29, 0, -0.12], [0, -2.59, 0], [-0.33, 0, -1.61]]}, {"site": "S", "mean": -2.21, "tensor": [[-1.99, 0, 0.04], [0, -2.38, 0], [0.02, 0, -2.25]]}], "infrared_active_frequencies_cm-1": [51, 71, 126, 177, 214, 252, 253, 310, 333], "permittivity_that_each_adds": [1.34, 0.23, 2.19, 4.49, 1.17, 0.85, 0.53, 1.74, 0.19], "other_optical_frequencies_cm-1": [55, 73, 115, 137, 164, 171, 215, 253, 259, 295, 361, 431], "highest_polar_longitudinal_frequency_cm-1": 490}, "structure": {"cell": {"a": 3.746, "b": 4.471, "c": 8.614, "beta": 96.86}, "sites": [["Sr", "2e", 0.1865, 0.25, 0.3108], ["Fe", "2e", 0.2647, 0.25, 0.9417], ["O", "2e", 0.7853, 0.25, 0.0307], ["S", "2e", 0.295, 0.25, 0.6641]], "relaxed_in": "r²SCAN", "starting_structure": "a calculated one from the Open Quantum Materials Database"}, "ground_state": {"method": "r²SCAN", "program": "dft", "energy_above_hull_meV_per_atom": 220, "magnetic_order": "antiferromagnetic", "kind_of_order_is_decided_in_this_method": false}, "notes_on_the_results": {"notes": ["Of the 12.7 that the ions add to the mean permittivity, 4.49 comes from the vibration at 177 cm⁻¹ (kinetic energy 85% O and 11% Fe), 2.19 from that at 126 cm⁻¹ (52% Sr, 24% Fe and 14% O) and 1.74 from that at 310 cm⁻¹ (71% O and 27% Fe). The lowest vibration that adds 0.1 or more is at 51 cm⁻¹ (48% Fe, 31% Sr and 13% O), and adds 1.34. The polar vibrations' mean frequency, weighted by what each adds and taken over inverse squares, is 118 cm⁻¹.", "The lowest optical vibration's kinetic energy is 48% Fe, 31% Sr and 13% O, and the highest one's 94% O.", "Where the gap without exact exchange is narrow or closed, as it is here, HSE06's electronic permittivity can be far off.", "Whether it has a gap depends on its magnetic state, since it is a metal in at least one other that was tried.", "The structure's symmetry forbids piezoelectricity.", "For comparison, the crystal was relaxed again and calculated wholly in PBEsol, with a U of 3.5 eV on Fe. Its volume there is 1.1% smaller. Its gap on the k-mesh is then 2.01 eV. That gives a mean electronic permittivity of 5.52 and a static one of 16.8, with the lowest vibration at 49 cm⁻¹. That relaxation, and any run in PBEsol with phonons or Berry phases, count in this record's times, but not in its values.", "The remaining notes are on the crystal's structure and ground state.", "The crystal's relaxation began in space group P4/nmm with 8 atoms in the primitive cell, and didn't keep that symmetry.", "The magnetic order is undecided, since the states that were compared may fill their orbitals differently.", "Against the structure on which the magnetic orders were first compared, the lowest one's relaxation strains the crystal by up to 12.2% and shifts atoms by up to 0.30 Å.", "Without a U, the gap in r²SCAN of a compound with moments on an open d shell can be several times too narrow."]}, "run_times": {"this_property": ["r²SCAN finite-difference Γ-point phonons with their ground state (16 atoms, 80 k-points, spin-polarised): 9.8 min on 16 vCPUs (Intel Xeon).", "r²SCAN single point with Berry-phase polarisation, 17 runs (16 atoms, 225 k-points, spin-polarised): 30 s to 2.0 min each on 16 vCPUs (Intel Xeon), summing to 20 min.", "HSE06 single point (16 atoms, 32 k-points, spin-polarised): 2.3 min on 16 vCPUs (Intel Xeon).", "HSE06 DFPT permittivity and Born charges with their ground state (16 atoms, 32 k-points, further k-points of its own for the field's response, spin-polarised): 16 min on 32 vCPUs (Intel Xeon).", "PBEsol+U single point, 4 runs (16 atoms, spin-polarised): from 10 s (24 k-points, light settings) to 23 s (36 k-points) on 4 vCPUs (Intel Xeon), summing to 61 s.", "PBEsol+U single point (16 atoms, 140 k-points, spin-polarised): 17 s on 16 vCPUs (Intel Xeon).", "PBEsol+U search for the lowest filling of the orbitals, 2 runs (16 atoms, 12 k-points, spin-polarised, light settings): 8 to 36 s each on 4 vCPUs (Intel Xeon).", "PBEsol+U relaxation (16 atoms, 36 k-points, spin-polarised, 8 steps): 18 s on 16 vCPUs (Intel Xeon).", "PBEsol+U single point with band energies, 2 runs (16 atoms, 140 k-points, spin-polarised): 17 s (bands at 24 k-points) and 37 s (bands at 93 k-points) on 16 vCPUs (Intel Xeon).", "PBEsol+U DFPT Γ-point phonons, permittivity and Born charges with their ground state (16 atoms, 54 k-points, further k-points of its own for the field's response, spin-polarised): 2.2 min on 16 vCPUs (Intel Xeon).", "Together these used 18 vCPU-hours."]}}